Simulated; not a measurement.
{"series": "Capture at the (+6/+5) level of defects on a site of O in monoclinic HfO₂", "what_changes": "the atom that is put in", "about": "These values are gathered from the members' own records, and the series may have further members that aren't given here. A pair of members is compared in the methods that have both. The methods disagree on it if two put it in opposite orders, each by more than any stated margin, and it's otherwise too close to tell if one is within that margin. Signs are counted likewise. A percentage is null where the mean size is within the margin. Agreement between methods doesn't show that they're right.", "quantities": [{"quantity": "the level above the valence band, in eV", "methods_and_checks": ["DFT, in supercells of 120 to 224 sites, with the screened hybrid HSE06, r²SCAN with 1/ε∞ of exact exchange (DD-r²SCAN), the middle-range hybrid HISS and plain r²SCAN. Each has its own band edges and its own curves, along the line between the two charges' minima. A small v is a vacancy. HSE06's levels passed their lab check, missing 55 measured ones, mostly in Si, Ge and GaN, by 0.13 eV on average (10% of the gap), while HISS's and r²SCAN's failed it. HSE06's differences within a host missed by 0.14 eV, nearly their own mean size, its only three in oxides were about 0.4 eV too shallow, and no gate oxide or silicon nitride was checked."], "members": [{"member": "C_O", "note": "It lies on site 2 of O's 2 kinds (3 Hf at a mean 2.08 Å in the crystal). +5 is never the stable charge. Its own record has further notes. In C_O(+6), C has left its site. In C_O(+5), C has left its site.", "HSE06": 2.77, "DD-r²SCAN": 3.07, "HISS": 3.25, "r²SCAN": 1.93}, {"member": "Te_O", "note": "It lies on site 1 of O's 2 kinds (4 Hf at a mean 2.20 Å in the crystal). +5 is never the stable charge. Its own record has further notes. In Te_O(+6), Te has left its site. In Te_O(+5), Te has left its site.", "HSE06": 1.18, "DD-r²SCAN": 1.55, "HISS": 1.72, "r²SCAN": 0.64}], "agreement": {"margin": 0.03, "all methods": {"on_each_member's_sign": {"agree": 2, "disagree": 0}, "on_each_pair's_order": {"agree": 1, "disagree": 0}}, "DD-r²SCAN against HSE06": {"on_each_member's_sign": {"agree": 2, "disagree": 0}, "on_each_pair's_order": {"agree": 1, "disagree": 0}, "mean_difference": 0.335, "mean_absolute_difference_as_percent_of_the_mean_size": 17.0, "mean_absolute_difference_in_changes_between_members_as_percent_of_their_mean_size": 4.4}, "HISS against HSE06": {"on_each_member's_sign": {"agree": 2, "disagree": 0}, "on_each_pair's_order": {"agree": 1, "disagree": 0}, "mean_difference": 0.51, "mean_absolute_difference_as_percent_of_the_mean_size": 25.8, "mean_absolute_difference_in_changes_between_members_as_percent_of_their_mean_size": 3.8}, "r²SCAN against HSE06": {"on_each_member's_sign": {"agree": 2, "disagree": 0}, "on_each_pair's_order": {"agree": 1, "disagree": 0}, "mean_difference": -0.69, "mean_absolute_difference_as_percent_of_the_mean_size": 34.9, "mean_absolute_difference_in_changes_between_members_as_percent_of_their_mean_size": 18.9}}}, {"quantity": "the mean of the two charges' relaxation energies, in eV", "methods_and_checks": ["DFT, in supercells of 120 to 224 sites, with the screened hybrid HSE06, r²SCAN with 1/ε∞ of exact exchange (DD-r²SCAN), the middle-range hybrid HISS and plain r²SCAN. Each has its own band edges and its own curves, along the line between the two charges' minima. A small v is a vacancy. These missed their lab check: 20 in HSE06, mostly in GaN, were too large by 0.17 eV on average (53% of their mean), as an offset and not a factor, though changes within a host were good to 28%."], "members": [{"member": "C_O", "note": "It lies on site 2 of O's 2 kinds (3 Hf at a mean 2.08 Å in the crystal). +5 is never the stable charge. Its own record has further notes. In C_O(+6), C has left its site. In C_O(+5), C has left its site.", "HSE06": 1.91, "DD-r²SCAN": 2.03, "HISS": 2.1, "r²SCAN": 1.78}, {"member": "Te_O", "note": "It lies on site 1 of O's 2 kinds (4 Hf at a mean 2.20 Å in the crystal). +5 is never the stable charge. Its own record has further notes. In Te_O(+6), Te has left its site. In Te_O(+5), Te has left its site.", "HSE06": 1.98, "DD-r²SCAN": 2.09, "HISS": 2.23, "r²SCAN": 1.76}], "agreement": {"margin": 0.03, "all methods": {"on_each_member's_sign": {"agree": 2, "disagree": 0}, "on_each_pair's_order": {"agree": 0, "disagree": 0, "too_close_to_tell": 1}}, "DD-r²SCAN against HSE06": {"on_each_member's_sign": {"agree": 2, "disagree": 0}, "on_each_pair's_order": {"agree": 1, "disagree": 0}, "mean_difference": 0.115, "mean_absolute_difference_as_percent_of_the_mean_size": 5.9, "mean_absolute_difference_in_changes_between_members_as_percent_of_their_mean_size": 14.3}, "HISS against HSE06": {"on_each_member's_sign": {"agree": 2, "disagree": 0}, "on_each_pair's_order": {"agree": 1, "disagree": 0}, "mean_difference": 0.22, "mean_absolute_difference_as_percent_of_the_mean_size": 11.3, "mean_absolute_difference_in_changes_between_members_as_percent_of_their_mean_size": 85.7}, "r²SCAN against HSE06": {"on_each_member's_sign": {"agree": 2, "disagree": 0}, "on_each_pair's_order": {"agree": 0, "disagree": 0, "too_close_to_tell": 1}, "mean_difference": -0.175, "mean_absolute_difference_as_percent_of_the_mean_size": 9.0, "mean_absolute_difference_in_changes_between_members_as_percent_of_their_mean_size": 128.6}}}, {"quantity": "the classical barrier to capturing a hole, in eV, where the level is in the gap and the curves give one under 2.5", "methods_and_checks": ["DFT, in supercells of 120 to 224 sites, with the screened hybrid HSE06, r²SCAN with 1/ε∞ of exact exchange (DD-r²SCAN), the middle-range hybrid HISS and plain r²SCAN. Each has its own band edges and its own curves, along the line between the two charges' minima. A small v is a vacancy. These missed their lab check: half of 16 in HSE06 were 0.12 to 2.3 eV where the measured activation energy is under 0.09, so a high one doesn't show that the real capture is slow."], "members": [{"member": "C_O", "note": "It lies on site 2 of O's 2 kinds (3 Hf at a mean 2.08 Å in the crystal). +5 is never the stable charge. Its own record has further notes. In C_O(+6), C has left its site. In C_O(+5), C has left its site.", "HSE06": 0.05, "DD-r²SCAN": 0.09, "r²SCAN": 0.0}, {"member": "Te_O", "note": "It lies on site 1 of O's 2 kinds (4 Hf at a mean 2.20 Å in the crystal). +5 is never the stable charge. Its own record has further notes. In Te_O(+6), Te has left its site. In Te_O(+5), Te has left its site.", "DD-r²SCAN": 0.03, "HISS": 0.04}]}]}